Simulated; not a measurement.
{"formula": "ZnSnP2", "space_group": "I-42d", "property": "relaxed structure and ground state", "method": {"name": "r²SCAN+rVV10", "program": "dft", "spin_orbit_shift_from": {"band gap": "r²SCAN+rVV10+SOC", "formation energy": "r²SCAN+rVV10+SOC"}, "in_general": "The crystal is relaxed with density functional theory in a plane-wave PAW code, using r²SCAN+rVV10, with spin. That is r²SCAN, a meta-GGA functional, with the nonlocal rVV10 term for dispersion forces. DFT starts from a learned potential's guess (PET-MAD or PET-OMat) where that lies near the starting structure, and from the starting structure too where the guess goes far. A few collinear magnetic orders are tried wherever a moment survives, and the relaxation keeps the starting symmetry unless such an order lowers it. All this is at 0 K, for perfectly ordered crystals, without zero-point energy, spin–orbit coupling or a Hubbard U."}, "values": {"volume_Å3_per_atom": 22.36, "density_g_per_cm3": 4.57, "formation_energy_eV_per_atom": -0.266, "cohesive_energy_eV_per_atom": 3.33, "band_gap_eV": 1.28, "least_direct_gap_eV": 1.28, "formation_energy_with_spin_orbit_eV_per_atom": -0.264, "band_gap_with_spin_orbit_eV": 1.26, "magnetic_order": "none"}, "structure": {"cell": {"a": 5.631, "c": 11.283}, "sites": [["Zn", "4a", 0, 0, 0], ["Sn", "4b", 0, 0, 0.5], ["P", "8d", 0.2277, 0.25, 0.125]], "relaxed_in": "r²SCAN+rVV10", "starting_structure": "a calculated one from the Materials Project", "before_relaxation": {"space_group": "I-42d", "cell": {"a": 5.648, "c": 11.324}, "sites": [["Zn", "4a", 0, 0, 0], ["Sn", "4b", 0, 0, 0.5], ["P", "8d", 0.2286, 0.25, 0.125]]}}, "notes_on_the_results": {"notes": ["Relaxed ZnSnP₂: space group I-42d, 8 atoms in the primitive cell, 22.36 Å³ per atom, 4.57 g/cm³", "Neighbours: Zn has 4 P at 2.37 Å [ZnP₄ tetrahedron]. Sn has 4 P at 2.51 Å [SnP₄ tetrahedron]. P has 2 Zn at 2.37 Å and 2 Sn at 2.51 Å. The shortest Zn–Sn distance is 3.98 Å, Zn–Zn 3.99 Å and Sn–Sn 3.99 Å.", "Formation energy: −0.266 eV per atom, from hcp Zn (space group P6_3/mmc), grey Sn (space group Fd-3m) and black P (space group Cmce; measured enthalpies start from red P or else from white P, which lies higher).", "Magnetism: no moments survive from a start with parallel spins.", "Band gap (r²SCAN+rVV10): 1.28 eV, direct, at Γ.", "Band gap in r²SCAN+rVV10, with spin–orbit coupling: 1.26 eV, against 1.28 eV without it. With it the gap is direct, or nearly so.", "In r²SCAN+rVV10 the coupling raises the formation energy by 0.002 eV per atom, to −0.264."]}, "run_times": {"this_calculation": ["r²SCAN+rVV10 single point, 3 runs (8 atoms): from 11 s (32 k-points) to 46 s (75 k-points, spin-polarised) on 4 vCPUs, summing to 79 s.", "r²SCAN+rVV10 relaxation (8 atoms, 75 k-points, 4 steps): 55 s on 4 vCPUs (Intel Xeon).", "r²SCAN+rVV10 single point with band energies, 2 runs (8 atoms, 75 k-points): 12 s (bands at 16 k-points) and 19 s (bands at 38 k-points) on 4 vCPUs (AMD EPYC).", "r²SCAN+rVV10+SOC single point with band energies (8 atoms, 32 k-points, bands at 9 k-points): 36 s on 4 vCPUs (AMD EPYC).", "Together these used 13 vCPU-minutes."]}}